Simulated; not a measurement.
{"formula": "CdZnTe2", "space_group": "P3m1", "property": "point defect", "of": {"defect": "Cd on Zn's site"}, "method": {"name": "HSE06 supercell at one k-point, with the atoms held where r²SCAN+rVV10 left them after a search in PBEsol, and corrected for its size", "program": "VASP 6.6.1, with our DFT code for the band gap and the permittivities, and pydefect 0.10.1 for the correction"}, "notes": ["Charges from +2 to −2 were calculated, in a supercell of 48 atoms whose images lie 11.5 Å apart. There, at one mean-value k-point, away from Γ, VASP relaxed 15 defect structures with PBEsol, and then, with r²SCAN+rVV10, the best at each charge that the defect held. A relaxation stops, often at its first step in the second functional, once it is predicted to gain under 4 meV more in the first or 8 meV in the second, and that gain is counted. One that runs out of steps may have up to 50 meV left. The size correction (after Kumagai and Oba) uses a static permittivity of 10.1 to 10.5 by axis.", "An electron that might trap itself beside it wasn't sought. Only the nearest neighbours are listed, so longer bonds may be left out.", "The remaining notes are on the crystal's structure and ground state.", "The gap in r²SCAN+rVV10 is typically 20 to 30% too narrow, by our tests.", "With spin–orbit coupling a gap in r²SCAN+rVV10 is usually too narrow, so it needn't be nearer the real one than the gap without."], "structure": {"cell": {"a": 4.434, "c": 7.355}, "sites": [["Cd", "1a", 0, 0, 0], ["Zn", "1b", "1/3", "2/3", 0.4924], ["Te", "1a", 0, 0, 0.3819], ["Te", "1b", "1/3", "2/3", 0.8508]], "relaxed_in": "r²SCAN+rVV10", "starting_structure": "a calculated one from the Alexandria database"}, "values": {"host_band_gap_eV": 1.69, "stable_charges": [0], "transition_levels": []}, "ground_state": {"method": "r²SCAN+rVV10", "program": "our DFT code", "energy_above_hull_meV_per_atom": 25, "magnetic_order": "none"}, "notes_on_the_results": {"notes": ["VASP then ran HSE06 on one of the defect's structures and on the perfect cell, with the atoms held. Those are the states that were stable in r²SCAN or might become so, and the hybrid hasn't tested any other charge. The valence-band top is the perfect cell's highest level, moved by r²SCAN's step from its k-point to the true top, and the gap of 1.7 eV is HSE06's by our DFT code. These values leave out spin–orbit coupling, which narrows the ground state's gap by 0.27 eV.", "The defect is neutral at every Fermi level, with no level found in the gap. No positive state was found to be stable in the gap. No negative state was found to be stable in the gap.", "Counting from the valence-band top, the study from r²SCAN+rVV10's energies, in the same gap, has no level in the gap.", "At a charge of 0, it has 4 Te at 2.79 to 2.83 Å, where Zn had 4 Te at 2.64 to 2.69 Å.", "The remaining notes are on the crystal's structure and ground state.", "Another structure of this formula, one from the Materials Project in space group I-42d, lies 22 meV per atom below the crystal."], "on_the_method": {"known_error": "This sort of defect wasn't checked systematically, but donors' levels deeper than 0.1 eV were 0.3 eV from measured ones on average, and anion vacancies' 0.5 eV."}}, "run_times": {"this_property": ["Our DFT code, r²SCAN single point, 2 runs (4 atoms): 3 s (75 k-points) and 6 s (375 k-points) on 4 vCPUs (AMD EPYC).", "Our DFT code, r²SCAN single point with band energies, 2 runs (4 atoms, 75 k-points): 4 s (bands at 7 k-points) and 7 s (bands at 68 k-points) on 4 vCPUs (AMD EPYC).", "Our DFT code, HSE06 single point (4 atoms, 144 k-points): 20 s on 16 vCPUs (AMD EPYC).", "Our DFT code, r²SCAN single point with band energies (4 atoms, 196 k-points, bands at 4 k-points): 6 s on 4 vCPUs (AMD EPYC).", "Our DFT code, r²SCAN DFPT Γ-point phonons, permittivity and Born charges with their ground state (4 atoms, 240 k-points, 756-point k-mesh for the density and further k-points of its own for the field's response): 38 s on 16 vCPUs (AMD EPYC).", "pydefect, finite-size charge corrections, 12 runs: 2 to 3 s each on 4 vCPUs (AMD EPYC), summing to 25 s.", "Its runs, timed or not, include those on the perfect crystal, and the semilocal search for the defect's structures."]}}